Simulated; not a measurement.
{"formula": "La2OSe2", "space_group": "P2_1/c", "property": "electric field gradients and quadrupole couplings", "method": {"name": "r²SCAN", "program": "dft", "known_error": "In our tests on 74 crystals, 83 quadrupole couplings of various elements lay typically 10% from the measured ones, and within 25% four times in five, though small ones can be far off."}, "notes": ["The gradients are for atoms at rest. Vzz is the tensor's principal value of largest size. A coupling is the size of eQVzz/h, for the isotope's tabulated quadrupole moment Q (Stone, IAEA, INDC(NDS)-0833, 2021). A site's number counts its element's sites in the structure's order.", "The remaining notes are on the crystal's structure and ground state.", "The gap in r²SCAN is typically 20 to 30% too narrow, by our tests."], "caution": "Some of these results are doubtful; see the notes after them.", "structure": {"cell": {"a": 9.011, "b": 7.487, "c": 7.453, "beta": 99.47}, "sites": [["La", "4e", 0.0761, 0.1432, 0.3227], ["La", "4e", 0.3563, 0.5524, 0.2448], ["O", "4e", 0.1143, 0.0845, 0.6484], ["Se", "4e", 0.1762, 0.6359, 0.561], ["Se", "4e", 0.4213, 0.2243, 0.4719]], "relaxed_in": "r²SCAN", "starting_structure": "a calculated one from the Materials Project"}, "values": {"sites": {"La1": {"Vzz_1e21_V_per_m2": -17.6, "asymmetry": 0.42, "Vzz_axis": "at 42° to its shortest bond (to O)", "isotope": "139La", "quadrupole_coupling_size_MHz": 87.8, "highest_NQR_line_MHz": 18.5}, "La2": {"Vzz_1e21_V_per_m2": -10.6, "asymmetry": 0.17, "Vzz_axis": "at 24° to its shortest bond (to O)", "isotope": "139La", "quadrupole_coupling_size_MHz": 52.7, "highest_NQR_line_MHz": 11.3}, "O": {"Vzz_1e21_V_per_m2": -0.74, "asymmetry": 0.89, "isotope": "17O", "quadrupole_coupling_size_MHz": 0.457, "highest_NQR_line_MHz": 0.123}, "Se1": {"Vzz_1e21_V_per_m2": 3.17, "asymmetry": 0.24}, "Se2": {"Vzz_1e21_V_per_m2": 4.63, "asymmetry": 0.8}}}, "ground_state": {"method": "r²SCAN", "program": "dft", "energy_above_hull_meV_per_atom": 0, "magnetic_order": "none"}, "notes_on_the_results": {"notes": ["Where the asymmetry is near 1, Vzz's sign and axis say little."]}, "run_times": {"this_property": ["r²SCAN single point with electric field gradients (20 atoms, 80 k-points): 15 s on 16 vCPUs (AMD EPYC)."]}}